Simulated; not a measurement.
{"formula": "URuSi", "space_group": "Pnma", "property": "orbital make-up of the electronic states", "method": {"name": "r²SCAN, with Löwdin's projections of the states", "program": "our DFT code", "known_error": "In our tests on 61 crystals, our DFT code and VASP agreed within 0.05 eV on a centre and 1 point on a share nine times in ten, but another choice of orbitals often changes a share by 10 to 60% of itself, and typically moves a centre by 0.1 eV, or by 0.3 for an early metal's d and 0.7 for a metal's p."}, "notes": ["Our DFT code projects the states on free atoms' orbitals, made orthogonal by Löwdin's method, and our own script averages over energy, so counts and shares are approximate.", "A shell's centre is the mean energy of the middle 80% of its filled states, over all its element's atoms, and its marks are the means around their 10% and 90% points. Its count includes its share of the bonds, so a formally empty shell has one too.", "Energies are from the Fermi level, and states are counted down to −12 eV, or −17 for U 6d and Si 3p. A shell may have gaps between its marks, so its centre is a mean and needn't be a level. Weight in a distant band can pull a mark far out, and the centre too.", "In reality the 5f states of U are much changed by spin–orbit coupling and by correlation, which are left out, so their figures are only a rough guide.", "Densities of states are of both spins, and are converged to about 5%, except beside narrow peaks and in dips. Those at the Fermi level are averaged over about 0.1 eV, so beside a steep edge they take in its tail.", "The rest of the states lies in shells that aren't named, such as most elements' outer s, or in no orbital, as between the atoms. Most metals' empty p shells aren't projected on, so their neighbours' counts and shares take in part of that weight.", "The d shell of U is wide enough to take in part of the neighbours' states, so its weight in the filled states and at the Fermi level can be too high.", "The remaining notes are on the crystal's structure and ground state.", "A partly filled 5f shell has several states in r²SCAN, and a calculation can end in one that is up to 0.1 eV per atom above the lowest, with another gap and another ranking of the magnetic orders. In our tests, r²SCAN's volumes for metals with moments on uranium ran from 4% too small to 7% too large.", "DFT can miss strong correlation in the 5f bands of uranium, so the real states at the Fermi level may be quite different.", "r²SCAN can give a metal moments that are too large, or that the real one lacks, and can choose the wrong order."], "caution": "The crystal's structure or ground state is in some doubt; see the notes after the results.", "values": {"filled_shells": {"U 6d": {"electrons_per_atom": 2.9, "centre_eV": -2.87, "lower_mark_eV": -7.2, "upper_mark_eV": -0.6}, "U 5f": {"electrons_per_atom": 2.9, "centre_eV": -0.8, "lower_mark_eV": -2.8, "upper_mark_eV": -0.2}, "Ru 4d": {"electrons_per_atom": 7.3, "centre_eV": -2.8, "lower_mark_eV": -4.9, "upper_mark_eV": -1.1}, "Si 3p": {"electrons_per_atom": 2.5, "centre_eV": -3.45, "lower_mark_eV": -5.1, "upper_mark_eV": -0.9}}, "states_at_the_fermi_level_per_eV_per_atom": 0.78, "mean_states_per_eV_per_atom_in_ranges_from_the_fermi_level": {"−1.5 to 0 eV": 1.11, "−0.3 to 0 eV": 1.06, "0 to 0.3 eV": 0.79, "0 to 1.5 eV": 1.24}, "shares_at_the_fermi_level_percent": {"U 5f": 56, "Ru 4d": 16, "U 6d": 12, "Si 3p": 9, "the rest": 6}, "states_at_the_fermi_level_per_eV_per_atom_of_its_element": {"U 6d": 0.29, "U 5f": 1.31, "Ru 4d": 0.37, "Si 3p": 0.21}}, "structure": {"cell": {"a": 7.232, "b": 4.32, "c": 6.79}, "sites": [["U", "4c", 0.0207, 0.25, 0.169], ["Ru", "4c", 0.362, 0.25, 0.9318], ["Si", "4c", 0.1976, 0.25, 0.6116]], "relaxed_in": "r²SCAN", "starting_structure": "a calculated one from the Materials Project"}, "ground_state": {"method": "r²SCAN", "program": "our DFT code", "energy_above_hull_meV_per_atom": 20, "magnetic_order": "antiferromagnetic"}, "notes_on_the_results": {"notes": ["Within 1.5 eV of the Fermi level the density of states, per eV and atom and averaged over about 0.1 eV, is highest (2.55) at the upper end of that range. Within 1.5 eV of the Fermi level it is lowest (0.75) at +0.05 eV.", "The remaining notes are on the crystal's structure and ground state.", "Learned potentials relaxed some other structures of this formula and put them higher, and DFT didn't calculate them, so one may still be lower.", "The ground state's moments on uranium are the spins alone, without the orbital moments that spin–orbit coupling brings. The real moments on uranium, and their order, may be quite different, and in many such metals they vanish.", "Its starting structure has U atoms only 2.90 Å apart, so it was also relaxed from the more open forms that r²SCAN gives UIrSi and URhSi. Its ground state, which is the lowest of the three, comes from one of those.", "Its structure is the one to which parallel spins relaxed, since relaxing its own order promised next to no gain. That leaves forces of up to 0.07 eV/Å."]}, "run_times": {"this_property": ["Our DFT code, r²SCAN single point with density of states (24 atoms, 128 k-points, 735-point k-mesh for the density of states, spin-polarised): 13 min on 16 vCPUs (Intel Xeon)."]}}